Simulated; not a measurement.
{"formula": "Cs2NaErCl6", "space_group": "Fm-3m", "property": "point defect", "of": {"defect": "Ba on Cs's site"}, "method": {"name": "r²SCAN+rVV10 supercell at one k-point, searched from several starting structures in PBEsol, corrected for its size, and set against HSE06's band edges", "program": "VASP 6.6.1, with our DFT code for the band edges and the permittivity, and pydefect 0.10.1 for the correction"}, "notes": ["Charges from +1 to −1 were calculated, in a supercell of 50 atoms whose images lie 10.6 Å apart. There, at one mean-value k-point, away from Γ, VASP relaxed 13 defect structures with PBEsol, and then, with r²SCAN+rVV10, the best at each charge that the defect held. A relaxation stops, often at its first step in the second functional, once it is predicted to gain under 4 meV more in the first or 8 meV in the second, and that gain is counted. One that runs out of steps may have up to 50 meV left. The size correction (after Kumagai and Oba) uses a static permittivity of 7.1.", "The remaining notes are on the crystal's structure and ground state.", "Er is calculated as trivalent, with its 4f electrons held in the core, so their moment and levels are left out. Its PAW file is pslibrary's, regenerated with an added f projector that was set by agreement with VASP.", "The gap in r²SCAN+rVV10 is usually too narrow, but the 4f levels that are left out, above all Pr's and Tb's, can really lie inside a wide gap, and make the real one narrower still."], "caution": "Some of these results are doubtful; see the notes after them.", "values": {"host_band_gap_eV": 6.71, "stable_charges": [1, 0], "further_charges_may_be_stable": true, "transition_levels": [{"charges": "+1/0", "above_valence_band_eV": 5.4, "below_conduction_band_eV": 1.32, "kind": "electron localised at the defect"}], "formation_energy_with_fermi_level_at_valence_band_top_eV": {"+1": -4.26, "0": 1.13, "-1": 8.44}, "formation_energy_with_fermi_level_in_mid_gap_eV": -0.91, "growth_for_these_energies": {"favours_the_defect": "most", "chemical_potentials_from_elements_at_0_K_eV": {"Ba": -1.7, "Cs": -1.36}, "in_equilibrium_with": ["elemental Er", "solid NaCl from the Materials Project", "solid BaCl₂ from the Materials Project", "solid Er₂Cl₃ (structure by analogy)"]}, "unpaired_electrons": {"+1": 0, "0": 1}, "capture_of_a_carrier": {"charge_before": 0, "captures": "hole", "zero_phonon_line_eV": 5.4, "relaxation_energy_eV": 1.15, "mean_phonon_energy_meV": 19, "huang_rhys_factor": 59.5, "classical_barrier_to_nonradiative_capture_eV": 3.93, "emission_peak_if_radiative_eV": 4.25, "emission_width_at_300_K_eV": 0.59}}, "structure": {"cell": {"a": 10.59}, "sites": [["Cs", "8c", 0.25, 0.25, 0.25], ["Na", "4a", 0, 0, 0], ["Er", "4b", 0.5, 0.5, 0.5], ["Cl", "24e", 0.2555, 0, 0]], "relaxed_in": "r²SCAN+rVV10", "starting_structure": "a calculated one from the Materials Project"}, "ground_state": {"method": "r²SCAN+rVV10", "program": "our DFT code", "energy_above_hull_meV_per_atom": 0, "magnetic_order_without_4f_moments": "none"}, "notes_on_the_results": {"notes": ["Aligned by the mean electrostatic potential, HSE06's valence-band top lies 0.56 eV below r²SCAN+rVV10's, and its conduction-band bottom 0.31 eV above r²SCAN+rVV10's, whose gap is 5.85 eV with the supercell's settings. The 4f electrons of Er are held in the core, so any band edge, level or trapping that they would bring is left out. Unless it is said below, a deep level stays put while those edges move, so its depth changes by that edge's shift.", "At the level (+1/0) the electron is localised on a single Er (one with 6 Cl neighbours). Its energy is taken from the orbital that it fills, in the distorted cell with that orbital empty, since r²SCAN would spread it out, and moves with the conduction-band bottom from r²SCAN to HSE06. It isn't known whether the defect can turn negative, since no starting structure put a second electron into the first one's distortion.", "At a charge of +1, it has 8 Cl at 3.31 to 3.38 Å, where Cs had 12 Cl at 3.74 Å (of which 4 Cl are now 4.16 to 4.24 Å away), and lies 0.5 Å off the site. At a charge of 0 the defect has the localised electron. 64% of its orbital is on one Er, with 25% on one Ba nearby. The Er's 6 bonds to Cl, of 2.57 to 2.62 Å, lengthen by between 0.02 and 0.08 Å.", "At a charge of −1 it or the atoms near it can rearrange, but the best such structure that was found misses being stable by 0.59 eV where it comes nearest: it has 7 Cl at 3.19 to 3.69 Å and 1 Er at 3.72 Å, where Cs had 12 Cl at 3.74 Å (of which 5 Cl are now 4.41 to 4.72 Å away), and lies 1.1 Å off the site.", "At a charge of 0 the defect can capture a hole from the valence-band top, which frees 5.40 eV. The atoms then move, by 9.8 amu^½ Å in mass-weighted distance, and give 1.15 eV to phonons, so the emission peaks at 4.25 eV. Of that relaxation, 0.37 eV is the correction for the cell's size, mostly for the ions' polarisation beyond it. The motion and its forces are only those within the cell. By the forces that set off that motion, the phonons' mean energy is 19 meV, and so the Huang–Rhys factor is 59. That makes the band 0.35 eV wide at half its height in the cold, and 0.59 eV at 300 K. The two states' parabolas cross 3.9 eV up, which is the classical barrier to capture without light. Any error in HSE06's gap passes into these energies. Stiff modes rule the phonons' mean energy, so the Huang–Rhys factor is a lower bound. The hole is taken from its band's edge, though by this method it first traps itself in this crystal, by 0.93 eV, which would lower the zero-phonon line by as much. In our tests in GaN, this method's emission peaks were 0.15 to 0.9 eV too low.", "By this method an electron also traps itself in the perfect crystal, by 0.45 eV, so no more than the rest of its depth binds it to the defect.", "Cl₂ is taken as no richer than at 1000 K and 1 bar, and all else is at 0 K. With the Fermi level less than 4.26 eV above the valence-band top its energy is below zero, so it would form until it had pushed the Fermi level back.", "Only the nearest neighbours are listed, so longer bonds may be left out. HSE06 often makes so wide a gap too narrow, by a few tenths of an eV or, in the widest, by over 2 eV, so levels may lie further from one edge or both than is given, and one just inside the true gap may be missed. The edges' error also passes into the formation energies of charged states, and of those with a shallow or localised carrier."], "on_the_method": {"known_error": "Twenty donors' levels were 0.15 eV from measured ones on average, but the seven deeper than 0.1 eV were 0.4 off and the worst 1.4; formation energies were 0.5 eV off for Schottky and Frenkel pairs, nearly all in halides, and a like calculation of neutral oxygen vacancies was 0.8 eV off."}}, "run_times": {"this_property": ["Our DFT code, r²SCAN single point, 2 runs (10 atoms): 7 s (3×3×3 k-mesh) and 7 s (5×5×5 k-mesh) on 4 vCPUs (AMD EPYC).", "Our DFT code, r²SCAN single point with band energies, 3 runs (10 atoms): from 7 s (3×3×3 k-mesh, bands at 2 k-points) to 10 s (3×3×3 k-mesh, bands at 20 k-points) on 4 vCPUs (AMD EPYC), summing to 26 s.", "Our DFT code, HSE06 single point (10 atoms, 16 k-points): 16 s on 16 vCPUs (AMD EPYC).", "Our DFT code, r²SCAN DFPT Γ-point phonons, permittivity and Born charges with their ground state (10 atoms, 3×3×3 k-mesh, 4×4×4 k-mesh for the field's response in a reduced basis, 10×10×10 k-mesh for the sum of the electric susceptibility): 4.0 min on 4 vCPUs (AMD EPYC).", "pydefect, finite-size charge corrections, 20 runs: 2 to 4 s each on 4 vCPUs, summing to 58 s.", "Its runs, timed or not, include those on the perfect crystal, and any on an element, but not those behind its hull of competing phases."]}}